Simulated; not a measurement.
{"formula": "K2NbBr4F2", "space_group": "C2/m", "property": "electric field gradients and quadrupole couplings", "method": {"name": "r²SCAN+rVV10", "program": "dft", "known_error": "In our tests on 74 crystals, none a known magnet or with a U, 83 quadrupole couplings lay typically 10% from the measured ones, but small ones can be far off, and in four salts with nearly degenerate d orbitals Fe's Mössbauer splittings were mostly 1.6 to 3 times too large."}, "notes": ["The gradients are for atoms at rest. Vzz is the tensor's principal value of largest size. A coupling is the size of eQVzz/h, for the isotope's tabulated quadrupole moment Q (Stone, IAEA, INDC(NDS)-0833, 2021). A site's number counts its element's sites in the structure's order.", "The gradients are those of the magnetic state, whose order, uneven filling of the orbitals or slight distortion can give a site a gradient or an asymmetry that the structure's symmetry forbids. Where it makes a site's atoms differ, the largest is given. An NQR line leaves out the hyperfine field of that order, which would split it.", "The remaining notes are on the crystal's structure and ground state.", "Without a U, the gap in r²SCAN+rVV10 of a compound with moments on an open d shell can be several times too narrow.", "r²SCAN+rVV10 can choose the wrong magnetic order, or give one to a crystal that really has none."], "values": {"sites": {"K": {"Vzz_1e21_V_per_m2": -0.27, "asymmetry": 0.39, "isotope": "39K", "quadrupole_coupling_size_MHz": 0.399, "highest_NQR_line_MHz": 0.205}, "Nb": {"Vzz_1e21_V_per_m2": -6.5, "asymmetry": 0.06, "isotope": "93Nb", "quadrupole_coupling_size_MHz": 50.3, "highest_NQR_line_MHz": 8.37}, "Br1": {"Vzz_1e21_V_per_m2": 16.2, "asymmetry": 0.27, "Vzz_axis": "along b (towards a neighbouring Nb)", "isotope": "79Br", "quadrupole_coupling_size_MHz": 121, "highest_NQR_line_MHz": 61.1}, "Br2": {"Vzz_1e21_V_per_m2": 16.6, "asymmetry": 0.11, "Vzz_axis": "towards a neighbouring Nb", "isotope": "79Br", "quadrupole_coupling_size_MHz": 124, "highest_NQR_line_MHz": 62.1}, "F": {"Vzz_1e21_V_per_m2": 1.16, "asymmetry": 0.35}}}, "structure": {"cell": {"a": 8.776, "b": 10.422, "c": 6.737, "beta": 128.71}, "sites": [["K", "4g", 0, 0.2157, 0], ["Nb", "2c", 0, 0, 0.5], ["Br", "4h", 0, 0.2509, 0.5], ["Br", "4i", 0.2863, 0, 0.9885], ["F", "4i", 0.1717, 0, 0.4176]], "relaxed_in": "r²SCAN+rVV10", "starting_structure": "a calculated one, made by putting other elements into a structure from the Materials Project or the Crystallography Open Database and relaxing it with the learned potential PET-OMat"}, "ground_state": {"method": "r²SCAN+rVV10", "program": "dft", "energy_above_hull_meV_per_atom": 0, "magnetic_order": "antiferromagnetic"}, "notes_on_the_results": {"notes": ["By Löwdin's projections, Br1's p orbital along the axis of Vzz holds 1.71 electrons, and the two across it 1.90 each on average; Br2's p orbital along the axis of Vzz holds 1.71 electrons, and the two across it 1.89 each on average. These counts move charge from anions to cations, so they compare only between sites with like neighbours, and to about 0.03 electron. In our tests an imbalance of under 0.2 electron followed the gradient poorly."]}, "run_times": {"this_property": ["r²SCAN+rVV10 single point with electric field gradients (18 atoms, 96 k-points, spin-polarised): 43 s on 16 vCPUs (Intel Xeon).", "r²SCAN+rVV10 single point (18 atoms, 96 k-points, spin-polarised): 61 s on 16 vCPUs (Intel Xeon).", "Together these used 28 vCPU-minutes."]}}